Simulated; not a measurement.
{"formula": "La2Ni3RuSn4", "space_group": "P-4m2", "property": "relaxed structure and formation energy", "method": {"name": "r²SCAN", "program": "dft", "known_error": "On alloys and other crystals with few anions or none in our tests, it missed measured formation enthalpies by 0.05 eV per atom and volumes by 1.5% on average. Its competing phases and elements may have used any of our builds. Put on one zero, their energies agreed within 0.13 meV per atom in nine of ten, but about one magnetic run in fifty ended in another state."}, "notes": ["A learned potential took the relaxation's first steps, and DFT finished it. No distortion of lower symmetry was looked for, except any that an order of spins or orbitals brings, so the crystal may be unstable against one.", "The values with spin–orbit coupling rest on a further run, with no atom moved. All the others leave it out.", "The hull is built from a list of measured and predicted phases of these elements, in the same method. Most of those were relaxed by a learned potential and then loosely by DFT, which in a few left the potential's cell as it was.", "In our tests the cohesive energies of 22 transition metals missed by 0.4 eV per atom on average, and a compound carries its elements' errors in proportion.", "The states at the Fermi level are averaged over about 0.1 eV.", "A label such as Ni1 counts that element's sites, in the structure's order.", "Our list of phases has no other structure of this formula, so none was compared.", "r²SCAN puts grey tin, the reference for Sn, about 0.1 eV per atom too far below white tin, the metal (against the real difference in Mehl et al., arXiv:2010.07168). So a metal's formation energy can be about 0.1 eV too high for each Sn atom, as our fit to measured intermetallics also finds, with a wide scatter. That changes its energy above the hull only where elemental Sn is a competing phase."], "values": {"formation_energy_eV_per_atom": -0.532, "energy_above_hull_meV_per_atom": 36, "cohesive_energy_eV_per_atom": 4.65, "band_gap_eV": 0.0, "states_at_fermi_level_per_eV_per_atom": 0.54, "unenhanced_sommerfeld_coefficient_mJ_per_K2_per_mol_of_atoms": 1.28, "density_g_per_cm3": 8.29, "volume_Å3_per_atom": 20.62, "magnetic_order": "none", "formation_energy_with_spin_orbit_eV_per_atom": -0.533, "band_gap_with_spin_orbit_eV": 0.0, "states_at_fermi_level_with_spin_orbit_per_eV_per_atom": 0.54, "dimensions_of_bonding": 3, "is_polar": false, "nearest_neighbours_Å": {"Ni–Sn": 2.54, "Ru–Sn": 2.61, "La–Sn": 3.36}, "neighbours": {"La": "8 Sn (4 at 3.36 and 4 at 3.45 Å), 6 Ni (4 at 3.40 and 2 at 3.42 Å) and 2 Ru at 3.42 Å [1 more Sn at 3.98 Å]", "Ni1": "4 Sn at 2.61 Å, 4 Ru at 3.13 Å and 4 La at 3.42 Å", "Ni2": "5 Sn (1 at 2.54 and 4 at 2.58 Å) and 4 La at 3.40 Å", "Ru": "4 Sn at 2.61 Å, 4 Ni at 3.13 Å and 4 La at 3.42 Å", "Sn1 and Sn2": "4 Ni at 2.58 Å, 4 Sn at 3.13 Å and 4 La at 3.45 Å [distorted cuboctahedron]", "Sn3": "3 Ni (1 at 2.54 and 2 at 2.61 Å), 2 Ru at 2.61 Å and 4 La at 3.36 Å [1 more La at 3.98 Å]"}, "lowest_mixture_of_other_formulas": [{"formula": "LaNi2Sn2", "space_group": "P2_1/m", "share_of_atoms": 0.5, "formation_energy_eV_per_atom": -0.578, "structure_is_from": "OQMD"}, {"formula": "LaNiSn2", "space_group": "Cmcm", "share_of_atoms": 0.4, "formation_energy_eV_per_atom": -0.698, "structure_is_from": "the Materials Project"}, {"formula": "Ru", "share_of_atoms": 0.1}], "energy_above_that_mixture_meV_per_atom": 36}, "structure": {"cell": {"a": 4.434, "c": 10.49}, "sites": [["La", "2g", 0, 0.5, 0.2477], ["Ni", "1a", 0, 0, 0], ["Ni", "2g", 0, 0.5, 0.6261], ["Ru", "1b", 0.5, 0.5, 0], ["Sn", "1c", 0.5, 0.5, 0.5], ["Sn", "1d", 0, 0, 0.5], ["Sn", "2g", 0, 0.5, 0.8681]], "relaxed_in": "r²SCAN", "before_relaxation": {"source": "a calculated one from the Alexandria database", "space_group": "P-4m2", "cell": {"a": 4.457, "c": 10.581}, "sites": [["La", "2g", 0, 0.5, 0.2485], ["Ni", "1a", 0, 0, 0], ["Ni", "2g", 0, 0.5, 0.6277], ["Ru", "1b", 0.5, 0.5, 0], ["Sn", "1c", 0.5, 0.5, 0.5], ["Sn", "1d", 0, 0, 0.5], ["Sn", "2g", 0, 0.5, 0.8676]]}}, "notes_on_the_results": {"notes": ["The formation energy is relative to double hcp La, ferromagnetic fcc Ni, hcp Ru and grey Sn.", "No lower state came from starting with parallel or opposed spins."]}, "run_times": {"relaxation_and_ground_state": ["The learned potential PET-OMat, first guess at the structure, which DFT may not use (10 atoms): 11 s on 4 vCPUs (AMD EPYC).", "r²SCAN single point, 9 runs (10 atoms): from 13 s (196 k-points, light settings) to 39 s (192 k-points, spin-polarised, light settings) on 4 vCPUs (AMD EPYC), summing to 3.6 min.", "r²SCAN single point, 3 runs (20 atoms, spin-polarised, light settings): from 24 s (100 k-points) to 34 s (128 k-points) on 16 vCPUs (AMD EPYC), summing to 85 s.", "r²SCAN relaxation, 2 runs (10 atoms, 4 steps): 12 s (196 k-points) and 18 s (432 k-points) on 16 vCPUs (AMD EPYC).", "r²SCAN single point with band energies (10 atoms, 256 k-points, bands at 121 k-points): 16 s on 16 vCPUs (AMD EPYC).", "r²SCAN single point with density of states (10 atoms, 147 k-points, 1,176-point k-mesh for the density of states): 15 s on 16 vCPUs (AMD EPYC).", "r²SCAN+SOC single point with density of states (10 atoms, 147 k-points, 1,176-point k-mesh for the density of states): 41 s on 16 vCPUs (AMD EPYC).", "Together these used 65 vCPU-minutes."]}}